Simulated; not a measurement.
{"formula": "PuHCl5", "space_group": "C2/c", "property": "electric field gradients and quadrupole couplings", "method": {"name": "r²SCAN+rVV10", "program": "dft", "known_error": "In our tests on 74 crystals, none a known magnet or with a U, 83 quadrupole couplings lay typically 10% from the measured ones, but small ones can be far off, and in four salts with nearly degenerate d orbitals Fe's Mössbauer splittings were mostly 1.6 to 3 times too large."}, "notes": ["The gradients are for atoms at rest. Vzz is the tensor's principal value of largest size. A coupling is the size of eQVzz/h, for the isotope's tabulated quadrupole moment Q (Stone, IAEA, INDC(NDS)-0833, 2021). A site's number counts its element's sites in the structure's order.", "Spin–orbit coupling is left out, which can move the gradients at and beside Pu. In our tests it moved some heavy elements' by next to nothing, and Bi's in Bi₂Se₃ by over half.", "The gradients are those of the magnetic state, whose order, uneven filling of the orbitals or slight distortion can give a site a gradient or an asymmetry that the structure's symmetry forbids. Where it makes a site's atoms differ, the largest is given. An NQR line leaves out the hyperfine field of that order, which would split it.", "Our tests had no ²H.", "The remaining notes are on the crystal's structure and ground state.", "A partly filled 5f shell has several states in r²SCAN, and a calculation can end in one that is up to 0.1 eV per atom above the lowest, with another gap and another ranking of the magnetic orders.", "r²SCAN puts the filled 5f levels of plutonium too high and the empty ones too low, so the real gap may be much wider than r²SCAN's, as it was by 1.5 to 2 eV in our tests of three dioxides.", "r²SCAN+rVV10 can choose the wrong magnetic order, or give one to a crystal that really has none."], "caution": "Some of these results are doubtful; see the notes after them.", "structure": {"cell": {"a": 12.524, "b": 6.59, "c": 9.803, "beta": 117.77}, "sites": [["Pu", "4a", 0, 0, 0], ["H", "4e", 0, 0.3355, 0.25], ["Cl", "4e", 0, 0.8326, 0.25], ["Cl", "8f", 0.0873, 0.3311, 0.4266], ["Cl", "8f", 0.2069, 0.1359, 0.1594]], "relaxed_in": "r²SCAN+rVV10", "starting_structure": "a calculated one from the Alexandria database"}, "values": {"sites": {"Pu": {"Vzz_1e21_V_per_m2": null}, "H": {"Vzz_1e21_V_per_m2": 0.57, "asymmetry": 0.11, "isotope": "2H", "quadrupole_coupling_size_MHz": 0.039, "highest_NQR_line_MHz": 0.03}, "Cl1": {"Vzz_1e21_V_per_m2": 7.01, "asymmetry": 0.91, "Vzz_axis": "along c", "isotope": "35Cl", "quadrupole_coupling_size_MHz": 13.9, "highest_NQR_line_MHz": 7.83}, "Cl2": {"Vzz_1e21_V_per_m2": 11.7, "asymmetry": 0.89, "Vzz_axis": "towards a neighbouring H", "isotope": "35Cl", "quadrupole_coupling_size_MHz": 23.1, "highest_NQR_line_MHz": 13.0}, "Cl3": {"Vzz_1e21_V_per_m2": -4.74, "asymmetry": 0.98, "isotope": "35Cl", "quadrupole_coupling_size_MHz": 9.36, "highest_NQR_line_MHz": 5.37}}}, "ground_state": {"method": "r²SCAN+rVV10", "program": "dft", "energy_above_hull_meV_per_atom": 81, "magnetic_order": "ferromagnetic", "kind_of_order_is_decided_in_this_method": false}, "notes_on_the_results": {"notes": ["In 10²¹ V/m², Vzz comes out as +27.9 (asymmetry 0.97) at Pu. That isn't given as a value, since the f shell may be partly filled, and this calculation can't be relied on for which of its orbitals are filled.", "By Löwdin's projections, Cl1's p orbital along the axis of Vzz holds 1.69 electrons, and the two across it 1.80 each on average; Cl2's p orbital along the axis of Vzz holds 1.59 electrons, and the two across it 1.84 each on average; Cl3's p orbital along the axis of Vzz holds 1.81 electrons, and the two across it 1.72 each on average. These counts move charge from anions to cations, so they compare only between sites with like neighbours, and to about 0.03 electron. In our tests such counts followed large changes of a gradient, but not always those of about 10%.", "Where the asymmetry is near 1, Vzz's sign and axis say little.", "The remaining notes are on the crystal's structure and ground state.", "The ground state's moments on plutonium are the spins alone, without the orbital moments that spin–orbit coupling brings. The real moments on plutonium, and their order, may be quite different, or they may vanish.", "The magnetic order is undecided, since the lowest states are too close to rank with confidence.", "The gap depends on the order: in r²SCAN+rVV10 and on the same k-points, another state, with opposed spins and no net moment, has a gap that is 0.10 eV wider."]}, "run_times": {"this_property": ["r²SCAN+rVV10 single point with electric field gradients (14 atoms, 144 k-points, spin-polarised): 2.1 min on 16 vCPUs (Intel Xeon).", "r²SCAN+rVV10 single point (14 atoms, 144 k-points, spin-polarised): 2.2 min on 16 vCPUs (Intel Xeon).", "Together these used 70 vCPU-minutes."]}}